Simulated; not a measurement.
{"formula": "NH4Te2", "space_group": "I-42m", "property": "plasma frequency and Fermi velocity", "method": {"name": "r²SCAN+rVV10", "program": "The DFT code and BoltzTraP2 26.3.1", "known_error": "In our tests on 28 metals, its plasma frequencies missed the measured ones by 13% in the median and were mostly too high, most of all in the magnets Fe and FeSn, at 1.7 and 2.6 times the measured."}, "notes": ["BoltzTraP2 interpolated the bands from 3159 irreducible k-points. The sums over the Fermi surface are at 300 K, without spin–orbit coupling. The plasma frequency is Drude's, unscreened. All electrons are taken to have one mean free path λ, which isn't calculated. Correlations that make electrons heavier are left out."], "structure": {"cell": {"a": 4.473, "c": 11.614}, "sites": [["N", "2a", 0, 0, 0], ["H", "8i", 0.1303, 0.1303, 0.0529], ["Te", "4d", 0, 0.5, 0.25]], "relaxed_in": "r²SCAN+rVV10", "starting_structure": "a calculated one from the Open Quantum Materials Database"}, "values": {"plasma_frequency_eV": 6.7, "rms_fermi_velocity_1e5_m_per_s": 15.2, "resistivity_times_mean_free_path_1e-16_ohm_m2": 17.8, "lowest_plasma_frequency_eV": 0.31, "highest_plasma_frequency_eV": 8.2, "resistivity_times_mean_free_path_along_best_axis_1e-16_ohm_m2": 11.9, "resistivity_times_mean_free_path_along_worst_axis_1e-16_ohm_m2": null}, "ground_state": {"method": "r²SCAN+rVV10", "program": "dft", "energy_above_hull_meV_per_atom": 27, "magnetic_order": "none"}, "notes_on_the_results": {"notes": ["The plasma frequency is 8.20 eV in the ab plane and 0.31 along c, with a root mean square of 6.70. On their own k-mesh, these sums have 0.12 states per eV and atom at the Fermi level.", "The resistivity times λ is 11.9 × 10⁻¹⁶ Ω m² in the ab plane and 1100 along c, with a harmonic mean of 17.8. A product of over 999 isn't given as a value, since it is only rough, and the k-mesh's noise can make it far too low."]}, "run_times": {"this_property": ["r²SCAN+rVV10 single point with band energies (7 atoms, 400 k-points, bands at 87 k-points): 16 s on 4 vCPUs (Intel Xeon).", "r²SCAN+rVV10 single point with band energies, 8 runs (7 atoms, 400 k-points): from 4 s (bands at 180 k-points) to 16 s (bands at 320 k-points) on 16 vCPUs, summing to 77 s.", "BoltzTraP2, band interpolation and Boltzmann transport, 5 runs (7 atoms, 3 bands): from 7 s (87 irreducible k-points) to 66 s (3,159 irreducible k-points) on 4 vCPUs (Intel Xeon), summing to 1.7 min.", "Together these used 28 vCPU-minutes."]}}